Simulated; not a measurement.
{"material": "amorphous Ta₀.₇Si₀.₃O₂.₃₅ on 4H-SiC", "family": "amorphous insulators on GaN and silicon carbide", "design": {"channel": "4H-SiC", "host": "Ta", "guest": "Si", "share": 0.3, "nitrogen": 0}, "what": "one periodic stack of amorphous Ta₀.₇Si₀.₃O₂.₃₅ and 4H-SiC(0001), with two interfaces", "formula": "Ta20C120H24O80Si129", "method": "Quenched from the melt with the learned potential PET-MAD, and partly relaxed in r²SCAN with the channel's inner planes held. The barriers use this stack's line-up, HSE06 edges for the channel, and dielectric-dependent PBE0 edges for the vibrating glass. The channel is two mirrored halves, whose backs are capped with hydrogen and face each other across a gap.", "check_against_measurements": {"summary": "Barriers for holes were compared with 18 photoemission values from three groups, mostly of simple oxides on GaN. A change of insulator within one group's values was 0.63 eV off, against 1.03 eV for predicting no change, but among the metal oxides alone it was hardly better than predicting no change. Barriers for electrons failed the same check (1.6 eV off, no better than no change), and oxynitrides, the interface's own dipole and the other properties are unchecked.", "properties": {"barrier for holes": {"bar": "missed, with an error in a change of 0.63 eV, where 0.5 was allowed and predicting no change gives 1.03", "least_change_taken_as_resolved": "0.65 eV"}}, "failed": {"barrier for electrons": "an error in a change of 1.63 eV, against a bar of 0.50 and 1.60 for predicting no change"}}, "known_limit": "Against 12 measured cases on GaN and SiC, ten of this method's conduction edges were within about 0.8 eV, as often high as low. MgO's was about 3 eV too low, and that of an oxide of Al and Ti 1.5 eV too high. So a change in the barrier for electrons between insulators was no better than predicting none.", "caveats": ["By our own rule, a cell is partly crystallised if its cations' strongest Bragg peak is over half a perfect crystal's. Glassy ones have 0.15 to 0.4 of it, and some lie between.", "The hybrid's gaps of these glasses can miss those of real films by about 2 eV either way. Silica's is 9.9 eV against a measured 8.9 (Afanas'ev and Stesmans, 2000), and MgO's barriers on GaN are 2.3 eV for holes and 0.1 for electrons, against a measured 1.2 and 2.8 (Supardan and colleagues, 2019)."], "quench_ps": 13.8, "partly_crystallised": false, "strongest_bragg_peak_of_the_cations": 0.38, "barriers_ev": {"electrons": 0.645, "holes": 2.396}, "r2scan_gap_at_one_k_point_ev": 1.881, "largest_force_left_ev_angstrom": 0.215, "structure_from_learned_potential": {"lattice_angstrom": [[9.228, 5.328, 0.0], [-9.228, 5.328, 0.0], [0.0, 0.0, 47.01]], "sites_fractional": [["Si", 0.996, 0.5013, 0.5839], ["Si", 0.1737, 0.8442, 0.5845], ["Si", 0.0047, 0.0059, 0.5851], ["Si", 0.1682, 0.3384, 0.5821], ["Si", 0.3294, 0.6672, 0.5835], ["Si", 0.3332, 0.1693, 0.5813], ["Si", 0.4926, 0.4994, 0.5823], ["Si", 0.6652, 0.8233, 0.5865], ["Si", 0.4962, 0.004, 0.5846], ["Si", 0.6645, 0.343, 0.5827], ["Si", 0.837, 0.6698, 0.5816], ["Si", 0.8313, 0.1673, 0.5763], ["C", 0.1634, 0.6691, 0.5708], ["C", 0.3361, 0.0041, 0.5681], ["C", 0.1649, 0.17, 0.5695], ["C", 0.3309, 0.5032, 0.5681], ["C", 0.5026, 0.8358, 0.5725], ["C", 0.4984, 0.337, 0.5685], ["C", 0.6651, 0.6645, 0.5696], ["C", 0.8308, 0.9975, 0.5721], ["C", 0.6659, 0.1714, 0.5709], ["C", 0.8341, 0.5024, 0.5689], ["C", 0.0033, 0.84, 0.5702], ["C", 0.9985, 0.3349, 0.5696], ["Si", 0.1659, 0.6675, 0.5302], ["Si", 0.3335, 0.9999, 0.5291], ["Si", 0.1663, 0.1667, 0.5295], ["Si", 0.3332, 0.5005, 0.5289], ["Si", 0.5004, 0.8334, 0.5307], ["Si", 0.4998, 0.3343, 0.529], ["Si", 0.6657, 0.6661, 0.5295], ["Si", 0.8326, 0.9983, 0.5296], ["Si", 0.6656, 0.1674, 0.5292], ["Si", 0.8337, 0.5008, 0.5291], ["Si", 0.0016, 0.8353, 0.5299], ["Si", 0.0004, 0.3343, 0.5288], ["C", 0.1667, 0.5, 0.5161], ["C", 0.3333, 0.8333, 0.5161], ["C", 0.1667, 1.0, 0.5161], ["C", 0.3333, 0.3333, 0.5161], ["C", 0.5, 0.6667, 0.5161], ["C", 0.5, 0.1667, 0.5161], ["C", 0.6667, 0.5, 0.5161], ["C", 0.8333, 0.8333, 0.5161], ["C", 0.6667, 1.0, 0.5161], ["C", 0.8333, 0.3333, 0.5161], ["C", 0.0, 0.6667, 0.5161], ["C", 0.0, 0.1667, 0.5161], ["Si", 0.1667, 0.5, 0.4758], ["Si", 0.3333, 0.8333, 0.4758], ["Si", 0.1667, 1.0, 0.4758], ["Si", 0.3333, 0.3333, 0.4758], ["Si", 0.5, 0.6667, 0.4758], ["Si", 0.5, 0.1667, 0.4758], ["Si", 0.6667, 0.5, 0.4758], ["Si", 0.8333, 0.8333, 0.4758], ["Si", 0.6667, 1.0, 0.4758], ["Si", 0.8333, 0.3333, 0.4758], ["Si", 0.0, 0.6667, 0.4758], ["Si", 0.0, 0.1667, 0.4758], ["C", 0.1667, 0.6667, 0.4624], ["C", 0.3333, 0.0, 0.4624], ["C", 0.1667, 0.1667, 0.4624], ["C", 0.3333, 0.5, 0.4624], ["C", 0.5, 0.8333, 0.4624], ["C", 0.5, 0.3333, 0.4624], ["C", 0.6667, 0.6667, 0.4624], ["C", 0.8333, 0.0, 0.4624], ["C", 0.6667, 0.1667, 0.4624], ["C", 0.8333, 0.5, 0.4624], ["C", 0.0, 0.8333, 0.4624], ["C", 0.0, 0.3333, 0.4624], ["Si", 0.1667, 0.6667, 0.4223], ["Si", 0.3333, 0.0, 0.4223], ["Si", 0.1667, 0.1667, 0.4223], ["Si", 0.3333, 0.5, 0.4223], ["Si", 0.5, 0.8333, 0.4223], ["Si", 0.5, 0.3333, 0.4223], ["Si", 0.6667, 0.6667, 0.4223], ["Si", 0.8333, 0.0, 0.4223], ["Si", 0.6667, 0.1667, 0.4223], ["Si", 0.8333, 0.5, 0.4223], ["Si", 0.0, 0.8333, 0.4223], ["Si", 0.0, 0.3333, 0.4223], ["C", 1.0, 0.5, 0.409], ["C", 0.1667, 0.8333, 0.409], ["C", 0.0, 0.0, 0.409], ["C", 0.1667, 0.3333, 0.409], ["C", 0.3333, 0.6667, 0.409], ["C", 0.3333, 0.1667, 0.409], ["C", 0.5, 0.5, 0.409], ["C", 0.6667, 0.8333, 0.409], ["C", 0.5, 1.0, 0.409], ["C", 0.6667, 0.3333, 0.409], ["C", 0.8333, 0.6667, 0.409], ["C", 0.8333, 0.1667, 0.409], ["Si", 1.0, 0.5, 0.3687], ["Si", 0.1667, 0.8333, 0.3687], ["Si", 0.0, 0.0, 0.3687], ["Si", 0.1667, 0.3333, 0.3687], ["Si", 0.3333, 0.6667, 0.3687], ["Si", 0.3333, 0.1667, 0.3687], ["Si", 0.5, 0.5, 0.3687], ["Si", 0.6667, 0.8333, 0.3687], ["Si", 0.5, 1.0, 0.3687], ["Si", 0.6667, 0.3333, 0.3687], ["Si", 0.8333, 0.6667, 0.3687], ["Si", 0.8333, 0.1667, 0.3687], ["C", 0.1667, 0.6667, 0.3553], ["C", 0.3333, 0.0, 0.3553], ["C", 0.1667, 0.1667, 0.3553], ["C", 0.3333, 0.5, 0.3553], ["C", 0.5, 0.8333, 0.3553], ["C", 0.5, 0.3333, 0.3553], ["C", 0.6667, 0.6667, 0.3553], ["C", 0.8333, 0.0, 0.3553], ["C", 0.6667, 0.1667, 0.3553], ["C", 0.8333, 0.5, 0.3553], ["C", 0.0, 0.8333, 0.3553], ["C", 0.0, 0.3333, 0.3553], ["H", 0.1667, 0.6667, 0.3325], ["H", 0.3333, 0.0, 0.3325], ["H", 0.1667, 0.1667, 0.3325], ["H", 0.3333, 0.5, 0.3325], ["H", 0.5, 0.8333, 0.3325], ["H", 0.5, 0.3333, 0.3325], ["H", 0.6667, 0.6667, 0.3325], ["H", 0.8333, 0.0, 0.3325], ["H", 0.6667, 0.1667, 0.3325], ["H", 0.8333, 0.5, 0.3325], ["H", 0.0, 0.8333, 0.3325], ["H", 0.0, 0.3333, 0.3325], ["Si", 0.0045, 0.5055, 0.001], ["Si", 0.1685, 0.8353, 0.0007], ["Si", 0.0023, 0.0016, 0.9991], ["Si", 0.1691, 0.3409, 0.0006], ["Si", 0.3396, 0.673, 0.9993], ["Si", 0.3303, 0.1655, 0.9993], ["Si", 0.5032, 0.5088, 0.9996], ["Si", 0.6685, 0.8383, 0.0006], ["Si", 0.503, 0.0037, 0.0019], ["Si", 0.6655, 0.3385, 0.9986], ["Si", 0.8347, 0.6713, 0.0001], ["Si", 0.8398, 0.1764, 0.9983], ["C", 0.1713, 0.6707, 0.0134], ["C", 0.3353, 0.0031, 0.0139], ["C", 0.1668, 0.1702, 0.0128], ["C", 0.336, 0.5051, 0.0135], ["C", 0.5025, 0.8378, 0.0144], ["C", 0.4983, 0.3361, 0.0119], ["C", 0.6697, 0.6716, 0.0141], ["C", 0.8373, 0.0071, 0.0119], ["C", 0.6713, 0.1735, 0.0123], ["C", 0.8338, 0.5029, 0.0127], ["C", 0.0014, 0.8362, 0.0137], ["C", 0.0016, 0.3374, 0.0141], ["Si", 0.1679, 0.6673, 0.0535], ["Si", 0.3335, 0.0005, 0.0538], ["Si", 0.1666, 0.1672, 0.0532], ["Si", 0.3338, 0.501, 0.0534], ["Si", 0.5, 0.8336, 0.0539], ["Si", 0.4995, 0.3337, 0.0528], ["Si", 0.6672, 0.6674, 0.0537], ["Si", 0.8344, 0.0017, 0.0529], ["Si", 0.6682, 0.1684, 0.0532], ["Si", 0.833, 0.5003, 0.0532], ["Si", 0.9999, 0.8337, 0.0535], ["Si", 0.9999, 0.3335, 0.0537], ["C", 0.1667, 0.5, 0.0668], ["C", 0.3333, 0.8333, 0.0668], ["C", 0.1667, 1.0, 0.0668], ["C", 0.3333, 0.3333, 0.0668], ["C", 0.5, 0.6667, 0.0668], ["C", 0.5, 0.1667, 0.0668], ["C", 0.6667, 0.5, 0.0668], ["C", 0.8333, 0.8333, 0.0668], ["C", 0.6667, 1.0, 0.0668], ["C", 0.8333, 0.3333, 0.0668], ["C", 0.0, 0.6667, 0.0668], ["C", 0.0, 0.1667, 0.0668], ["Si", 0.1667, 0.5, 0.1071], ["Si", 0.3333, 0.8333, 0.1071], ["Si", 0.1667, 1.0, 0.1071], ["Si", 0.3333, 0.3333, 0.1071], ["Si", 0.5, 0.6667, 0.1071], ["Si", 0.5, 0.1667, 0.1071], ["Si", 0.6667, 0.5, 0.1071], ["Si", 0.8333, 0.8333, 0.1071], ["Si", 0.6667, 1.0, 0.1071], ["Si", 0.8333, 0.3333, 0.1071], ["Si", 0.0, 0.6667, 0.1071], ["Si", 0.0, 0.1667, 0.1071], ["C", 0.1667, 0.6667, 0.1205], ["C", 0.3333, 0.0, 0.1205], ["C", 0.1667, 0.1667, 0.1205], ["C", 0.3333, 0.5, 0.1205], ["C", 0.5, 0.8333, 0.1205], ["C", 0.5, 0.3333, 0.1205], ["C", 0.6667, 0.6667, 0.1205], ["C", 0.8333, 0.0, 0.1205], ["C", 0.6667, 0.1667, 0.1205], ["C", 0.8333, 0.5, 0.1205], ["C", 0.0, 0.8333, 0.1205], ["C", 0.0, 0.3333, 0.1205], ["Si", 0.1667, 0.6667, 0.1607], ["Si", 0.3333, 0.0, 0.1607], ["Si", 0.1667, 0.1667, 0.1607], ["Si", 0.3333, 0.5, 0.1607], ["Si", 0.5, 0.8333, 0.1607], ["Si", 0.5, 0.3333, 0.1607], ["Si", 0.6667, 0.6667, 0.1607], ["Si", 0.8333, 0.0, 0.1607], ["Si", 0.6667, 0.1667, 0.1607], ["Si", 0.8333, 0.5, 0.1607], ["Si", 0.0, 0.8333, 0.1607], ["Si", 0.0, 0.3333, 0.1607], ["C", 1.0, 0.5, 0.174], ["C", 0.1667, 0.8333, 0.174], ["C", 0.0, 0.0, 0.174], ["C", 0.1667, 0.3333, 0.174], ["C", 0.3333, 0.6667, 0.174], ["C", 0.3333, 0.1667, 0.174], ["C", 0.5, 0.5, 0.174], ["C", 0.6667, 0.8333, 0.174], ["C", 0.5, 1.0, 0.174], ["C", 0.6667, 0.3333, 0.174], ["C", 0.8333, 0.6667, 0.174], ["C", 0.8333, 0.1667, 0.174], ["Si", 1.0, 0.5, 0.2142], ["Si", 0.1667, 0.8333, 0.2142], ["Si", 0.0, 0.0, 0.2142], ["Si", 0.1667, 0.3333, 0.2142], ["Si", 0.3333, 0.6667, 0.2142], ["Si", 0.3333, 0.1667, 0.2142], ["Si", 0.5, 0.5, 0.2142], ["Si", 0.6667, 0.8333, 0.2142], ["Si", 0.5, 1.0, 0.2142], ["Si", 0.6667, 0.3333, 0.2142], ["Si", 0.8333, 0.6667, 0.2142], ["Si", 0.8333, 0.1667, 0.2142], ["C", 0.1667, 0.6667, 0.2277], ["C", 0.3333, 0.0, 0.2277], ["C", 0.1667, 0.1667, 0.2277], ["C", 0.3333, 0.5, 0.2277], ["C", 0.5, 0.8333, 0.2277], ["C", 0.5, 0.3333, 0.2277], ["C", 0.6667, 0.6667, 0.2277], ["C", 0.8333, 0.0, 0.2277], ["C", 0.6667, 0.1667, 0.2277], ["C", 0.8333, 0.5, 0.2277], ["C", 0.0, 0.8333, 0.2277], ["C", 0.0, 0.3333, 0.2277], ["H", 0.1667, 0.6667, 0.2504], ["H", 0.3333, 0.0, 0.2504], ["H", 0.1667, 0.1667, 0.2504], ["H", 0.3333, 0.5, 0.2504], ["H", 0.5, 0.8333, 0.2504], ["H", 0.5, 0.3333, 0.2504], ["H", 0.6667, 0.6667, 0.2504], ["H", 0.8333, 0.0, 0.2504], ["H", 0.6667, 0.1667, 0.2504], ["H", 0.8333, 0.5, 0.2504], ["H", 0.0, 0.8333, 0.2504], ["H", 0.0, 0.3333, 0.2504], ["O", 0.3411, 0.29, 0.7612], ["O", 0.6322, 0.5711, 0.8499], ["Si", 0.363, 0.4368, 0.7453], ["Ta", 0.3515, 0.0484, 0.6437], ["O", 0.3305, 0.5472, 0.7637], ["Ta", 0.204, 0.8673, 0.7457], ["O", 0.5129, 0.5354, 0.9655], ["O", 0.3628, 0.0322, 0.7713], ["O", 0.906, 0.6789, 0.8631], ["O", 0.9294, 0.0948, 0.7777], ["O", 0.3693, 0.8592, 0.7241], ["Ta", 0.8279, 0.1756, 0.7544], ["O", 0.1264, 0.8234, 0.7103], ["O", 0.9747, 0.4765, 0.618], ["O", 0.4924, 0.029, 0.6183], ["O", 0.1882, 0.1191, 0.9123], ["O", 0.1694, 0.3587, 0.6164], ["O", 0.466, 0.4973, 0.6169], ["O", 0.5269, 0.8556, 0.9169], ["Ta", 0.331, 0.1934, 0.7956], ["O", 0.4745, 0.1734, 0.8152], ["O", 0.9861, 0.7716, 0.9186], ["O", 0.8338, 0.6717, 0.9656], ["O", 0.8099, 0.7947, 0.7619], ["O", 0.217, 0.7861, 0.8821], ["Si", 0.7573, 0.711, 0.6395], ["O", 0.3795, 0.5303, 0.9175], ["Ta", 0.7256, 0.6, 0.7587], ["Ta", 0.8269, 0.6935, 0.8281], ["Ta", 0.4485, 0.5187, 0.8413], ["O", 0.1749, 0.0192, 0.6607], ["O", 0.4073, 0.8997, 0.8331], ["O", 0.8449, 0.6723, 0.6159], ["Si", 0.0163, 0.9935, 0.6538], ["O", 0.8609, 0.2042, 0.9625], ["O", 0.1461, 0.0707, 0.8091], ["O", 0.7624, 0.5067, 0.9189], ["Ta", 0.2247, 0.7226, 0.6878], ["Ta", 0.5803, 0.997, 0.7168], ["O", 0.4748, 0.3342, 0.9201], ["O", 0.1116, 0.684, 0.7623], ["O", 0.1615, 0.3539, 0.9658], ["Ta", 0.0262, 0.6403, 0.8882], ["O", 0.9579, 0.2197, 0.7227], ["Si", 0.6447, 0.3901, 0.65], ["Si", 0.6274, 0.3513, 0.9299], ["O", 0.4433, 0.8315, 0.7795], ["O", 0.3274, 0.976, 0.9212], ["Ta", 0.1603, 0.9835, 0.9409], ["O", 0.7071, 0.9716, 0.74], ["Ta", 0.9665, 0.9476, 0.7876], ["O", 0.202, 0.8787, 0.6177], ["O", 0.6565, 0.5526, 0.6553], ["O", 0.0251, 0.3826, 0.6664], ["Ta", 0.5197, 0.6878, 0.94], ["Ta", 0.3196, 0.4962, 0.641], ["Ta", 0.2695, 0.7089, 0.8481], ["O", 0.3209, 0.6515, 0.6176], ["Ta", 0.492, 0.0123, 0.7989], ["O", 0.2421, 0.6287, 0.8104], ["Si", 0.9608, 0.4795, 0.6525], ["O", 0.0967, 0.957, 0.7576], ["O", 0.7966, 0.414, 0.6633], ["O", 0.825, 0.8638, 0.8212], ["O", 0.6589, 0.8357, 0.9666], ["O", 0.7113, 0.5489, 0.7967], ["O", 0.5429, 0.5268, 0.7406], ["O", 0.0154, 0.5039, 0.9665], ["O", 0.9857, 0.7699, 0.8045], ["O", 0.0024, 0.0193, 0.6195], ["O", 0.0939, 0.5529, 0.7157], ["Si", 0.8182, 0.672, 0.9315], ["O", 0.6966, 0.7103, 0.9218], ["O", 0.3061, 0.1374, 0.9649], ["O", 0.5048, 0.2393, 0.6605], ["O", 0.2653, 0.3483, 0.6671], ["O", 0.68, 0.7902, 0.6208], ["O", 0.9357, 0.3861, 0.7614], ["O", 0.1684, 0.8421, 0.9664], ["O", 0.0156, 0.9929, 0.9642], ["O", 0.6766, 0.189, 0.7319], ["O", 0.6349, 0.9937, 0.6823], ["O", 0.6339, 0.2096, 0.9168], ["O", 0.1055, 0.3079, 0.9128], ["Ta", 0.0181, 0.3611, 0.9416], ["Ta", 0.5078, 0.0116, 0.9282], ["O", 0.0664, 0.6454, 0.6624], ["O", 0.6601, 0.3646, 0.6162], ["O", 0.4922, 0.6468, 0.809], ["O", 0.8756, 0.8336, 0.6604], ["Ta", 0.2989, 0.3309, 0.9072], ["Si", 0.3766, 0.6639, 0.789], ["Si", 0.9998, 0.5362, 0.7439], ["O", 0.3827, 0.6372, 0.8617], ["O", 0.3313, 0.363, 0.8691], ["O", 0.369, 0.3605, 0.8153], ["O", 0.3158, 0.6218, 0.6728], ["O", 0.3644, 0.6831, 0.965], ["Ta", 0.0926, 0.2933, 0.6921], ["O", 0.6839, 0.1153, 0.7892], ["O", 0.0061, 0.4909, 0.9126], ["O", 0.5121, 0.0107, 0.967], ["O", 0.0053, 0.1108, 0.6744], ["O", 0.3338, 0.1735, 0.6152], ["O", 0.0695, 0.561, 0.8554], ["O", 0.2533, 0.3819, 0.7193], ["O", 0.6536, 0.3405, 0.9638], ["O", 0.8551, 0.5583, 0.7397], ["O", 0.3405, 0.9011, 0.6694]]}, "structure_after_r2scan": {"lattice_angstrom": [[9.228, 5.328, 0.0], [-9.228, 5.328, 0.0], [0.0, 0.0, 47.01]], "sites_fractional": [["Si", 0.9954, 0.4994, 0.583], ["Si", 0.1734, 0.8426, 0.5846], ["Si", 0.0037, 0.0029, 0.5843], ["Si", 0.1664, 0.3344, 0.581], ["Si", 0.3275, 0.664, 0.584], ["Si", 0.3326, 0.1685, 0.5808], ["Si", 0.492, 0.4972, 0.5824], ["Si", 0.6651, 0.8215, 0.5866], ["Si", 0.4964, 0.0034, 0.5845], ["Si", 0.6651, 0.3415, 0.5824], ["Si", 0.8363, 0.6679, 0.5815], ["Si", 0.8317, 0.1664, 0.5765], ["C", 0.1636, 0.6681, 0.5708], ["C", 0.3355, 0.003, 0.5681], ["C", 0.1642, 0.167, 0.5689], ["C", 0.3306, 0.5016, 0.5681], ["C", 0.5012, 0.8338, 0.5731], ["C", 0.4984, 0.3354, 0.5685], ["C", 0.6645, 0.6627, 0.5696], ["C", 0.8302, 0.9961, 0.572], ["C", 0.6659, 0.17, 0.5706], ["C", 0.8335, 0.5012, 0.5685], ["C", 0.0027, 0.8374, 0.5701], ["C", 0.9982, 0.3335, 0.5689], ["Si", 0.1659, 0.6674, 0.5302], ["Si", 0.3333, 0.9997, 0.5291], ["Si", 0.1663, 0.1661, 0.5292], ["Si", 0.3333, 0.5004, 0.529], ["Si", 0.5, 0.8328, 0.5309], ["Si", 0.4999, 0.3343, 0.529], ["Si", 0.6654, 0.6655, 0.5296], ["Si", 0.8324, 0.9981, 0.5296], ["Si", 0.6658, 0.1672, 0.5291], ["Si", 0.8335, 0.5007, 0.5291], ["Si", 0.0017, 0.8347, 0.5299], ["Si", 0.0001, 0.3339, 0.5285], ["C", 0.1667, 0.5, 0.5161], ["C", 0.3333, 0.8333, 0.5161], ["C", 0.1667, 1.0, 0.5161], ["C", 0.3333, 0.3333, 0.5161], ["C", 0.5, 0.6667, 0.5161], ["C", 0.5, 0.1667, 0.5161], ["C", 0.6667, 0.5, 0.5161], ["C", 0.8333, 0.8333, 0.5161], ["C", 0.6667, 1.0, 0.5161], ["C", 0.8333, 0.3333, 0.5161], ["C", 0.0, 0.6667, 0.5161], ["C", 0.0, 0.1667, 0.5161], ["Si", 0.1667, 0.5, 0.4758], ["Si", 0.3333, 0.8333, 0.4758], ["Si", 0.1667, 1.0, 0.4758], ["Si", 0.3333, 0.3333, 0.4758], ["Si", 0.5, 0.6667, 0.4758], ["Si", 0.5, 0.1667, 0.4758], ["Si", 0.6667, 0.5, 0.4758], ["Si", 0.8333, 0.8333, 0.4758], ["Si", 0.6667, 1.0, 0.4758], ["Si", 0.8333, 0.3333, 0.4758], ["Si", 0.0, 0.6667, 0.4758], ["Si", 0.0, 0.1667, 0.4758], ["C", 0.1667, 0.6667, 0.4624], ["C", 0.3333, 0.0, 0.4624], ["C", 0.1667, 0.1667, 0.4624], ["C", 0.3333, 0.5, 0.4624], ["C", 0.5, 0.8333, 0.4624], ["C", 0.5, 0.3333, 0.4624], ["C", 0.6667, 0.6667, 0.4624], ["C", 0.8333, 0.0, 0.4624], ["C", 0.6667, 0.1667, 0.4624], ["C", 0.8333, 0.5, 0.4624], ["C", 0.0, 0.8333, 0.4624], ["C", 0.0, 0.3333, 0.4624], ["Si", 0.1667, 0.6667, 0.4223], ["Si", 0.3333, 0.0, 0.4223], ["Si", 0.1667, 0.1667, 0.4223], ["Si", 0.3333, 0.5, 0.4223], ["Si", 0.5, 0.8333, 0.4223], ["Si", 0.5, 0.3333, 0.4223], ["Si", 0.6667, 0.6667, 0.4223], ["Si", 0.8333, 0.0, 0.4223], ["Si", 0.6667, 0.1667, 0.4223], ["Si", 0.8333, 0.5, 0.4223], ["Si", 0.0, 0.8333, 0.4223], ["Si", 0.0, 0.3333, 0.4223], ["C", 1.0, 0.5, 0.409], ["C", 0.1667, 0.8333, 0.409], ["C", 0.0, 0.0, 0.409], ["C", 0.1667, 0.3333, 0.409], ["C", 0.3333, 0.6667, 0.409], ["C", 0.3333, 0.1667, 0.409], ["C", 0.5, 0.5, 0.409], ["C", 0.6667, 0.8333, 0.409], ["C", 0.5, 1.0, 0.409], ["C", 0.6667, 0.3333, 0.409], ["C", 0.8333, 0.6667, 0.409], ["C", 0.8333, 0.1667, 0.409], ["Si", 1.0, 0.5, 0.3687], ["Si", 0.1667, 0.8333, 0.3687], ["Si", 0.0, 0.0, 0.3687], ["Si", 0.1667, 0.3333, 0.3687], ["Si", 0.3333, 0.6667, 0.3687], ["Si", 0.3333, 0.1667, 0.3687], ["Si", 0.5, 0.5, 0.3687], ["Si", 0.6667, 0.8333, 0.3687], ["Si", 0.5, 1.0, 0.3687], ["Si", 0.6667, 0.3333, 0.3687], ["Si", 0.8333, 0.6667, 0.3687], ["Si", 0.8333, 0.1667, 0.3687], ["C", 0.1667, 0.6667, 0.3553], ["C", 0.3333, 0.0, 0.3553], ["C", 0.1667, 0.1667, 0.3553], ["C", 0.3333, 0.5, 0.3553], ["C", 0.5, 0.8333, 0.3553], ["C", 0.5, 0.3333, 0.3553], ["C", 0.6667, 0.6667, 0.3553], ["C", 0.8333, 0.0, 0.3553], ["C", 0.6667, 0.1667, 0.3553], ["C", 0.8333, 0.5, 0.3553], ["C", 0.0, 0.8333, 0.3553], ["C", 0.0, 0.3333, 0.3553], ["H", 0.1667, 0.6667, 0.3325], ["H", 0.3333, 0.0, 0.3325], ["H", 0.1667, 0.1667, 0.3325], ["H", 0.3333, 0.5, 0.3325], ["H", 0.5, 0.8333, 0.3325], ["H", 0.5, 0.3333, 0.3325], ["H", 0.6667, 0.6667, 0.3325], ["H", 0.8333, 0.0, 0.3325], ["H", 0.6667, 0.1667, 0.3325], ["H", 0.8333, 0.5, 0.3325], ["H", 0.0, 0.8333, 0.3325], ["H", 0.0, 0.3333, 0.3325], ["Si", 0.0034, 0.5, 0.0011], ["Si", 0.1667, 0.8298, 0.0012], ["Si", 0.0004, 0.9964, 0.9997], ["Si", 0.1688, 0.3357, 0.0015], ["Si", 0.3384, 0.6677, 0.9993], ["Si", 0.3297, 0.1612, 0.0001], ["Si", 0.5022, 0.5034, 0.0001], ["Si", 0.6668, 0.8328, 0.0005], ["Si", 0.5011, 0.9986, 0.0019], ["Si", 0.6639, 0.3325, 0.999], ["Si", 0.8334, 0.6659, 0.0001], ["Si", 0.8375, 0.1698, 0.9991], ["C", 0.1702, 0.6659, 0.0134], ["C", 0.3342, 0.9986, 0.014], ["C", 0.1658, 0.1656, 0.0131], ["C", 0.3353, 0.5008, 0.0137], ["C", 0.5014, 0.8336, 0.0142], ["C", 0.4976, 0.3318, 0.0122], ["C", 0.669, 0.6673, 0.014], ["C", 0.8354, 0.0015, 0.012], ["C", 0.6693, 0.1683, 0.0125], ["C", 0.8329, 0.4981, 0.0125], ["C", 0.9998, 0.8313, 0.0138], ["C", 0.0007, 0.3326, 0.0144], ["Si", 0.1678, 0.6665, 0.0535], ["Si", 0.3333, 0.9997, 0.0538], ["Si", 0.1664, 0.1663, 0.0534], ["Si", 0.3338, 0.5004, 0.0536], ["Si", 0.4997, 0.8328, 0.0538], ["Si", 0.4993, 0.333, 0.053], ["Si", 0.6671, 0.6668, 0.0536], ["Si", 0.8339, 0.0005, 0.053], ["Si", 0.6678, 0.1674, 0.0532], ["Si", 0.8329, 0.4995, 0.0532], ["Si", 0.9994, 0.8328, 0.0536], ["Si", 0.9997, 0.3328, 0.0539], ["C", 0.1667, 0.5, 0.0668], ["C", 0.3333, 0.8333, 0.0668], ["C", 0.1667, 1.0, 0.0668], ["C", 0.3333, 0.3333, 0.0668], ["C", 0.5, 0.6667, 0.0668], ["C", 0.5, 0.1667, 0.0668], ["C", 0.6667, 0.5, 0.0668], ["C", 0.8333, 0.8333, 0.0668], ["C", 0.6667, 1.0, 0.0668], ["C", 0.8333, 0.3333, 0.0668], ["C", 0.0, 0.6667, 0.0668], ["C", 0.0, 0.1667, 0.0668], ["Si", 0.1667, 0.5, 0.1071], ["Si", 0.3333, 0.8333, 0.1071], ["Si", 0.1667, 1.0, 0.1071], ["Si", 0.3333, 0.3333, 0.1071], ["Si", 0.5, 0.6667, 0.1071], ["Si", 0.5, 0.1667, 0.1071], ["Si", 0.6667, 0.5, 0.1071], ["Si", 0.8333, 0.8333, 0.1071], ["Si", 0.6667, 1.0, 0.1071], ["Si", 0.8333, 0.3333, 0.1071], ["Si", 0.0, 0.6667, 0.1071], ["Si", 0.0, 0.1667, 0.1071], ["C", 0.1667, 0.6667, 0.1205], ["C", 0.3333, 0.0, 0.1205], ["C", 0.1667, 0.1667, 0.1205], ["C", 0.3333, 0.5, 0.1205], ["C", 0.5, 0.8333, 0.1205], ["C", 0.5, 0.3333, 0.1205], ["C", 0.6667, 0.6667, 0.1205], ["C", 0.8333, 0.0, 0.1205], ["C", 0.6667, 0.1667, 0.1205], ["C", 0.8333, 0.5, 0.1205], ["C", 0.0, 0.8333, 0.1205], ["C", 0.0, 0.3333, 0.1205], ["Si", 0.1667, 0.6667, 0.1607], ["Si", 0.3333, 0.0, 0.1607], ["Si", 0.1667, 0.1667, 0.1607], ["Si", 0.3333, 0.5, 0.1607], ["Si", 0.5, 0.8333, 0.1607], ["Si", 0.5, 0.3333, 0.1607], ["Si", 0.6667, 0.6667, 0.1607], ["Si", 0.8333, 0.0, 0.1607], ["Si", 0.6667, 0.1667, 0.1607], ["Si", 0.8333, 0.5, 0.1607], ["Si", 0.0, 0.8333, 0.1607], ["Si", 0.0, 0.3333, 0.1607], ["C", 1.0, 0.5, 0.174], ["C", 0.1667, 0.8333, 0.174], ["C", 0.0, 0.0, 0.174], ["C", 0.1667, 0.3333, 0.174], ["C", 0.3333, 0.6667, 0.174], ["C", 0.3333, 0.1667, 0.174], ["C", 0.5, 0.5, 0.174], ["C", 0.6667, 0.8333, 0.174], ["C", 0.5, 1.0, 0.174], ["C", 0.6667, 0.3333, 0.174], ["C", 0.8333, 0.6667, 0.174], ["C", 0.8333, 0.1667, 0.174], ["Si", 1.0, 0.5, 0.2142], ["Si", 0.1667, 0.8333, 0.2142], ["Si", 0.0, 0.0, 0.2142], ["Si", 0.1667, 0.3333, 0.2142], ["Si", 0.3333, 0.6667, 0.2142], ["Si", 0.3333, 0.1667, 0.2142], ["Si", 0.5, 0.5, 0.2142], ["Si", 0.6667, 0.8333, 0.2142], ["Si", 0.5, 1.0, 0.2142], ["Si", 0.6667, 0.3333, 0.2142], ["Si", 0.8333, 0.6667, 0.2142], ["Si", 0.8333, 0.1667, 0.2142], ["C", 0.1667, 0.6667, 0.2277], ["C", 0.3333, 0.0, 0.2277], ["C", 0.1667, 0.1667, 0.2277], ["C", 0.3333, 0.5, 0.2277], ["C", 0.5, 0.8333, 0.2277], ["C", 0.5, 0.3333, 0.2277], ["C", 0.6667, 0.6667, 0.2277], ["C", 0.8333, 0.0, 0.2277], ["C", 0.6667, 0.1667, 0.2277], ["C", 0.8333, 0.5, 0.2277], ["C", 0.0, 0.8333, 0.2277], ["C", 0.0, 0.3333, 0.2277], ["H", 0.1667, 0.6667, 0.2504], ["H", 0.3333, 0.0, 0.2504], ["H", 0.1667, 0.1667, 0.2504], ["H", 0.3333, 0.5, 0.2504], ["H", 0.5, 0.8333, 0.2504], ["H", 0.5, 0.3333, 0.2504], ["H", 0.6667, 0.6667, 0.2504], ["H", 0.8333, 0.0, 0.2504], ["H", 0.6667, 0.1667, 0.2504], ["H", 0.8333, 0.5, 0.2504], ["H", 0.0, 0.8333, 0.2504], ["H", 0.0, 0.3333, 0.2504], ["O", 0.3223, 0.2187, 0.7608], ["O", 0.617, 0.5128, 0.8491], ["Si", 0.3519, 0.3703, 0.7458], ["Ta", 0.3526, 0.0554, 0.6428], ["O", 0.3067, 0.4697, 0.7646], ["Ta", 0.2165, 0.7747, 0.7489], ["O", 0.5109, 0.5252, 0.9658], ["O", 0.3607, 0.9707, 0.7698], ["O", 0.8927, 0.6358, 0.8649], ["O", 0.9353, 0.0102, 0.7761], ["O", 0.3771, 0.7969, 0.7204], ["Ta", 0.8332, 0.0865, 0.7525], ["O", 0.1305, 0.7415, 0.7134], ["O", 0.9726, 0.4722, 0.6168], ["O", 0.4928, 0.0328, 0.6182], ["O", 0.1816, 0.1017, 0.9122], ["O", 0.1638, 0.3436, 0.6153], ["O", 0.4627, 0.4899, 0.6172], ["O", 0.5223, 0.8399, 0.9168], ["Ta", 0.3306, 0.1327, 0.7951], ["O", 0.4858, 0.1182, 0.812], ["O", 0.9819, 0.7501, 0.9181], ["O", 0.8332, 0.663, 0.9655], ["O", 0.813, 0.7153, 0.7614], ["O", 0.221, 0.7516, 0.8815], ["Si", 0.7581, 0.709, 0.6395], ["O", 0.377, 0.5141, 0.9174], ["Ta", 0.7153, 0.5202, 0.7588], ["Ta", 0.815, 0.6218, 0.8286], ["Ta", 0.4354, 0.4644, 0.8398], ["O", 0.1733, 0.0158, 0.661], ["O", 0.3961, 0.8344, 0.8306], ["O", 0.8445, 0.6695, 0.6158], ["Si", 0.0141, 0.9917, 0.6531], ["O", 0.8577, 0.1909, 0.9633], ["O", 0.1504, 0.9971, 0.8084], ["O", 0.7562, 0.4885, 0.9198], ["Ta", 0.2494, 0.7311, 0.6824], ["Ta", 0.5902, 0.9145, 0.7136], ["O", 0.4684, 0.3162, 0.9209], ["O", 0.1011, 0.5815, 0.7608], ["O", 0.1626, 0.3428, 0.9664], ["Ta", 0.0274, 0.6206, 0.8901], ["O", 0.9697, 0.1466, 0.7239], ["Si", 0.6524, 0.3898, 0.6497], ["Si", 0.6215, 0.3334, 0.9306], ["O", 0.3831, 0.7499, 0.7756], ["O", 0.318, 0.9564, 0.921], ["Ta", 0.1606, 0.9772, 0.9424], ["O", 0.7076, 0.8814, 0.7381], ["Ta", 0.9705, 0.8632, 0.7871], ["O", 0.2055, 0.8784, 0.6179], ["O", 0.6613, 0.5497, 0.6555], ["O", 0.0427, 0.3801, 0.6622], ["Ta", 0.5179, 0.6754, 0.9402], ["Ta", 0.3086, 0.4789, 0.6404], ["Ta", 0.2549, 0.6517, 0.8484], ["O", 0.3131, 0.6414, 0.6181], ["Ta", 0.4852, 0.948, 0.7975], ["O", 0.2188, 0.5521, 0.8121], ["Si", 0.9688, 0.4721, 0.6513], ["O", 0.097, 0.8525, 0.7595], ["O", 0.8044, 0.4096, 0.6626], ["O", 0.821, 0.7921, 0.8192], ["O", 0.6566, 0.8257, 0.9664], ["O", 0.7002, 0.4742, 0.7969], ["O", 0.5304, 0.4582, 0.7424], ["O", 0.015, 0.4926, 0.9667], ["O", 0.98, 0.687, 0.8065], ["O", 0.0033, 0.0118, 0.6187], ["O", 0.0462, 0.4208, 0.7156], ["Si", 0.8147, 0.6554, 0.9315], ["O", 0.6942, 0.6959, 0.9218], ["O", 0.3043, 0.1305, 0.9654], ["O", 0.5087, 0.2413, 0.6602], ["O", 0.2598, 0.336, 0.6671], ["O", 0.6805, 0.7871, 0.6207], ["O", 0.9139, 0.289, 0.7646], ["O", 0.1654, 0.8321, 0.9668], ["O", 0.0137, 0.9866, 0.9646], ["O", 0.6887, 0.106, 0.7278], ["O", 0.6371, 0.8995, 0.679], ["O", 0.6276, 0.1923, 0.9171], ["O", 0.1008, 0.292, 0.9134], ["Ta", 0.0167, 0.3453, 0.9432], ["Ta", 0.4995, 0.9939, 0.9281], ["O", 0.077, 0.6386, 0.6611], ["O", 0.6621, 0.3624, 0.616], ["O", 0.476, 0.593, 0.8072], ["O", 0.8785, 0.8296, 0.6603], ["Ta", 0.2928, 0.3133, 0.9078], ["Si", 0.345, 0.5907, 0.7887], ["Si", 0.9747, 0.4323, 0.7449], ["O", 0.3758, 0.5874, 0.8609], ["O", 0.3182, 0.3238, 0.8691], ["O", 0.3643, 0.297, 0.8155], ["O", 0.3251, 0.6114, 0.6728], ["O", 0.3622, 0.6722, 0.9649], ["Ta", 0.091, 0.2836, 0.6934], ["O", 0.6711, 0.0158, 0.7867], ["O", 0.0022, 0.4716, 0.9138], ["O", 0.5065, 0.0006, 0.9669], ["O", 0.9948, 0.1098, 0.6711], ["O", 0.3317, 0.1743, 0.6149], ["O", 0.0563, 0.522, 0.8575], ["O", 0.2546, 0.3293, 0.7183], ["O", 0.648, 0.3267, 0.9644], ["O", 0.836, 0.4622, 0.7412], ["O", 0.3636, 0.916, 0.6694]]}, "definitions": "The barrier for holes is the channel's valence edge less the insulator's, and that for electrons is the insulator's conduction edge less the channel's. By our own rule, the glass's valence edge passes over one filled level for every 20 anions, which in oxides usually puts it 0.2 to 0.7 eV under the highest, and with nitrogen can put it further. Its conduction edge passes over up to as many empty levels that are spread over fewer than ten atoms.", "run_times": ["r²SCAN and HSE06 on the channel's crystal (8 atoms): 8 s on 16 vCPUs (Intel Xeon).", "melt, quench and vibrations of the glass with PET-MAD, 6 runs (104 atoms): 1,249 to 1,874 s each on 4 vCPUs (AMD EPYC, Intel Xeon).", "r²SCAN relaxation of the glass in the DFT code, 6 runs (104 atoms): 142 to 403 s each on 16 vCPUs (AMD EPYC, Intel Xeon).", "levels of the glass in the DFT code, once with HSE06 and twice with dielectric-dependent PBE0, 6 runs (104 atoms): 232 to 567 s each on 16 vCPUs (AMD EPYC, Intel Xeon).", "melt and quench of the insulator on the channel with PET-MAD, 10 runs (277 atoms): 1,370 to 3,305 s each on 16 vCPUs (AMD EPYC).", "r²SCAN relaxation of the stack in the DFT code, 10 runs (373 atoms): 238 to 424 s each on 16 vCPUs (AMD EPYC, Intel Xeon)."]}